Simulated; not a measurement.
{"formula": "HfPt5", "space_group": "Cmmm", "property": "optical response and colour of a metal", "method": {"name": "r²SCAN", "program": "dft", "known_error": "In our tests on 21 metals, its reflectance near 633 nm missed the measured one by 4 percentage points in the median, but by 19 to 28 in copper, TiN and AuAl₂, and in an earlier test by 38 in VN."}, "notes": ["The spectrum is that of independent particles, without local fields or spin–orbit coupling. The free electrons' damping isn't calculated, but taken as 0.1 eV. The transitions between bands are smeared by 0.1 eV, and their lifetimes, which would smooth peaks and dips, are left out.", "A reflectance is a flat surface's at normal incidence, and the colour is that of its mirror reflection in daylight. They and ε are means over polarisations. The film is free-standing and has that mean ε, and the sunlight is AM1.5G. The sphere is far smaller than the wavelength, and a value for a range is a mean over photon energy.", "The lowest plasmon is taken as the first energy at which ε₁ rises through zero with an ε₂ under 2, or under 5 if that zero is sharp."], "values": {"unscreened_plasma_energy_of_free_electrons_eV": 4.71, "least_unscreened_plasma_energy_over_polarisations_eV": 3.95, "polarisation_of_plasmon_and_onset": "along a", "lowest_plasmon_eV": null, "interband_onset_eV": null, "reflectance_percent": {"450 nm": 57, "550 nm": 57, "633 nm": 55, "650 nm": 55}, "permittivity_at_633_nm": {"ε1": 5.8, "ε2": 25}, "interband_ε2": {"0.5 eV": 107, "0.75 eV": 46, "1 eV": 34, "1.25 eV": 24, "1.5 eV": 22, "2 eV": 25, "3 eV": 16, "5 eV": 11}, "colour_CIELAB": {"L*": 80, "a*": -1, "b*": 0, "C*": 1}, "sunlight_absorbed_by_an_opaque_piece_percent": 39, "daylight_through_a_10_nm_film_percent": 16, "width_of_hyperbolic_range_eV": 0.0, "absorption_of_a_small_sphere_in_water_um2_per_um3": {"400 to 700 nm": 12, "700 to 1350 nm": 5.2}, "mean_interband_ε2_from_800_to_2500_nm": 39}, "structure": {"cell": {"a": 3.951, "b": 12.014, "c": 4.013}, "sites": [["Hf", "2a", 0, 0, 0], ["Pt", "2c", 0.5, 0, 0.5], ["Pt", "4i", 0, 0.3388, 0], ["Pt", "4j", 0, 0.1675, 0.5]], "relaxed_in": "r²SCAN", "starting_structure": "a calculated one from the Alexandria database"}, "ground_state": {"method": "r²SCAN", "program": "dft", "energy_above_hull_meV_per_atom": 12, "magnetic_order": "none"}, "notes_on_the_results": {"notes": ["The free electrons' plasma energy is 4.71 eV (5.2 along a, 3.9 along b and 4.9 along c). The plasmon is given for light polarised along a, where the crystal conducts best. That polarisation's ε₁ first rises through zero at 1.57 eV, but with an ε₂ of 24 that is too damped to count as a plasmon. That polarisation has no plasmon up to 24 eV.", "Up to 8 eV, the mean ε₂ of the transitions between bands has a local peak of 27 at 2.2 eV. For light polarised along a, the ε₂ of the transitions between bands is already over 1 at 0.3 eV, the lowest energy that is looked at, so no onset is given.", "At 633 nm, by axis, ε is 1.9 + 23i along a, 17 + 31i along b and −1.0 + 21i along c.", "The absorption of a small sphere of it in water has no strong, clear peak between 0.5 and 5 eV, but rises to 51 μm² per μm³ by 5 eV. The sphere's plasmon needs ε₁ near −3.5 and a small ε₂.", "From 3.08 eV to 3.83 eV, ε₁ is negative for one polarisation and positive for another, and that is the widest of several such stretches. But to count as hyperbolic it has to be larger in size than ε₂ in both, and no such range is 0.05 eV wide. Within that stretch it comes nearest at 3.56 eV, where ε is 3.6 + 16i along a, −3.6 + 16i along b and −0.47 + 16i along c."]}, "run_times": {"this_property": ["r²SCAN single point with independent-particle optics (6 atoms, 648 k-points, 324-point k-mesh for the optics, 120 bands, k·p interpolation between the k-points): 77 s on 4 vCPUs (AMD EPYC)."]}}